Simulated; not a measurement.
{"conductor": "Cu (fcc)", "boundary": "Σ11 (332)[1-10] symmetric tilt boundary", "disorientation_deg": 50.5, "guest": "Ru", "series": ["The resistance that guests add to the Σ11 (332)[1-10] symmetric tilt boundary of Cu (fcc)", "The resistance that Ru adds to conductors' grain boundaries"], "method": "Landauer transmission at zero bias between two semi-infinite perfect crystals, from plane-wave PAW DFT in our DFT code, in r²SCAN, PBEsol and LAK (the meta-GGA of Lebeda, Aschebrock and Kümmel), all on one structure. The junction's potential comes from a slab of 142 atoms, with about 15 Å or more of each crystal, k-points that span 38 Å or more, a Gaussian smearing of 0.1 eV and no search for lower electronic states. Each crystal's potential comes from a bulk run of its own. The plane waves fade out smoothly around 450 eV in r²SCAN, 360 eV in PBEsol and 570 eV in LAK. The conductance per area, G, is averaged over the electrons' energies at 300 K, with the atoms at rest, and is summed over 686 inequivalent k-points in r²SCAN, which the program refined. With G₁ and G₂ the perfect crystals' ballistic conductances, the specific resistance is 1/G − (1/G₁ + 1/G₂)/2, a formula that takes the arriving electrons' directions to be randomised. 1 fΩ m² is 10⁻¹⁵ Ω m². Those sizes and methods are of the cell with 3.34 guests per nm². The clean boundary has the same cutoffs, in its own repeat.", "structure_found_by": "The clean boundary is flat, ordered and at 0 K. 1,352 trials on interatomic potentials, ranked by the learned potential PET-MAD, proposed its forms. r²SCAN relaxed the best in a periodic bicrystal, whose boundaries are about 12 Å apart, and this is the lowest that ended soundly, or the simplest that ties with it. It was then set between two perfect crystals at r²SCAN's lattice, which were held at the offset of that bicrystal's grains, and r²SCAN relaxed the 25 Å between them again, in a slab with about 7 Å or more of each. At 0.83 guests per nm², a learned potential proposed the guest's sites, r²SCAN relaxed 7 of them, and the lowest sound one was taken. Each denser cell starts from that site in a smaller repeat, with no new search, so it needn't be the lowest form at its coverage, and whether it would form wasn't calculated. Every cell was relaxed as a bicrystal with guests at one of its two boundaries, whose grains could part and slide, and then between perfect crystals as the clean one was. The guests are an ordered array, and not a random one. The dilute guest had no moment over 0.1 μB, so no cell has spin.", "tests": "On 15 ordered grain boundaries in 11 conductors, 25 Å of each crystal in the slab changed the resistance by at most 0.5%. Relaxing a region about 10 Å thicker around each of those boundaries changed its resistance by at most 2%. As a second code, SIESTA with TBtrans repeated 200 of our smaller ordered boundaries in PBEsol, on the same structures and by the same formula. Of those, 95 had a guest, and 183 were drawn at random. It gave no result on 2 more. Our DFT code's whole resistance differed from SIESTA's by a median 1.3%, and by at most 20%. In seven null tests, in which the guest was the host's own atom in a shaken supercell, the resistance came within 1.5% of the clean boundary's, and our margin for a real change is twice that. Without the refined run, what the guests add in the main method moved by a median 0.2% of the clean boundary's resistance, and by at most 3%, in 51 cells of 19 cases. A null test at copper's coherent twin was then 3.6% off, so without that run the margin is 7% at a boundary that reflects under a tenth.", "lab_check": "We found no usable measurement of what a known amount of an impurity adds to a boundary's resistance. On elemental metals' clean boundaries this method missed its lab check, as in earlier studies, since real polycrystals resisted up to several times as much.", "the_dilute_site": {"about": "In r²SCAN, PBEsol and RPBE, on r²SCAN's structures, scaled to each method's lattice, at a fixed length and at 0 K. A negative energy favours the boundary over the guest's lowest site in the bulk. In 20 tests, twice the area moved such an energy by about 0.04 eV on average (3 to 6% of the mean size), and by 0.2 eV at most. The lab check above isn't of these energies.", "sort": "in place of Cu", "distance_from_the_boundary's_plane_A": 1.46, "segregation_energy_eV": {"r²SCAN": -0.06, "PBEsol": -0.06, "RPBE": 0.02}}, "by_coverage": [{"guests_per_nm2": 0.83, "guests'_spacing_along_their_rows_and_between_those_A": [10.1, 11.9], "doubts": ["Some of these results are doubtful; see the notes after them."], "results": {"r²SCAN": {"specific_resistance_fOhm_m2": 0.288, "conductance_per_fOhm_m2": 0.8478, "perfect_crystal's_ballistic_conductance_per_fOhm_m2": 1.12, "percent_of_channels_reflected": 24.4, "program's_estimate_of_the_k_sum's_error_in_the_conductance_percent": 0.3}, "PBEsol": {"specific_resistance_fOhm_m2": 0.288, "conductance_per_fOhm_m2": 0.848, "perfect_crystal's_ballistic_conductance_per_fOhm_m2": 1.12, "percent_of_channels_reflected": 24.4, "program's_estimate_of_the_k_sum's_error_in_the_conductance_percent": 0.3}, "LAK": {"specific_resistance_fOhm_m2": 0.292, "conductance_per_fOhm_m2": 0.8445, "perfect_crystal's_ballistic_conductance_per_fOhm_m2": 1.12, "percent_of_channels_reflected": 24.6, "program's_estimate_of_the_k_sum's_error_in_the_conductance_percent": 0.4}}, "clean_boundary's_specific_resistance_fOhm_m2": {"r²SCAN": 0.183, "PBEsol": 0.182, "LAK": 0.187}, "added_resistance_fOhm_m2": {"r²SCAN": 0.106, "PBEsol": 0.106, "LAK": 0.105}, "added_as_percent_of_the_clean": {"r²SCAN": 58, "PBEsol": 58, "LAK": 56}, "agreement": "All 3 methods with a value have it raise the resistance, by 56% to 58%.", "in_r²SCAN": {"guest's_neighbours_within_1.25_times_its_shortest_bonds_A": {"Cu": [2.53, 2.53, 2.55, 2.55, 2.6, 2.6, 2.62, 2.62, 2.7, 2.7, 2.79, 2.92]}, "widening_over_the_clean_boundary_A": 0.0, "grains'_slide_from_the_start_A": 0.01, "largest_change_in_a_distance_under_3.5_A_from_the_start_A": 0.02, "guest's_Bader_charge_e": -0.2}, "notes_on_the_results": {"doubts": ["In r²SCAN and PBEsol and LAK this cell or the clean one lacks the second, refined self-consistent run, so their difference is less sure."]}}, {"guests_per_nm2": 3.34, "guests'_spacing_along_their_rows_and_between_those_A": [2.5, 11.8], "doubts": ["Some of these results are doubtful; see the notes after them."], "results": {"r²SCAN": {"specific_resistance_fOhm_m2": 0.4, "conductance_per_fOhm_m2": 0.7751, "perfect_crystal's_ballistic_conductance_per_fOhm_m2": 1.12, "percent_of_channels_reflected": 31.0, "program's_estimate_of_the_k_sum's_error_in_the_conductance_percent": 0.6}, "PBEsol": {"specific_resistance_fOhm_m2": 0.398, "conductance_per_fOhm_m2": 0.7758, "perfect_crystal's_ballistic_conductance_per_fOhm_m2": 1.12, "percent_of_channels_reflected": 30.9, "program's_estimate_of_the_k_sum's_error_in_the_conductance_percent": 0.5}, "LAK": {"specific_resistance_fOhm_m2": 0.402, "conductance_per_fOhm_m2": 0.7732, "perfect_crystal's_ballistic_conductance_per_fOhm_m2": 1.12, "percent_of_channels_reflected": 31.1, "program's_estimate_of_the_k_sum's_error_in_the_conductance_percent": 0.5}}, "clean_boundary's_specific_resistance_fOhm_m2": {"r²SCAN": 0.183, "PBEsol": 0.182, "LAK": 0.187}, "added_resistance_fOhm_m2": {"r²SCAN": 0.217, "PBEsol": 0.216, "LAK": 0.215}, "added_as_percent_of_the_clean": {"r²SCAN": 119, "PBEsol": 119, "LAK": 115}, "agreement": "All 3 methods with a value have it raise the resistance, by 115% to 119%.", "in_r²SCAN": {"guest's_neighbours_within_1.25_times_its_shortest_bonds_A": {"Ru": [2.53, 2.53], "Cu": [2.58, 2.58, 2.64, 2.64, 2.65, 2.65, 2.72, 2.72, 2.87, 2.88, 3.14]}, "widening_over_the_clean_boundary_A": 0.03, "grains'_slide_from_the_start_A": 0.09, "largest_change_in_a_distance_under_3.5_A_from_the_start_A": 0.08, "guest's_Bader_charge_e": -0.13}, "notes_on_the_results": {"doubts": ["In r²SCAN and PBEsol and LAK this cell or the clean one lacks the second, refined self-consistent run, so their difference is less sure."]}}], "the_boundary": {"about": "In r²SCAN, for the clean boundary in the periodic bicrystal. A bond joins atoms within 3.05 Å. An atom is disturbed if its neighbours lie, as a root mean square, over a tenth of the shortest bond from their places in either grain.", "lattice_constants_A": [3.576, 3.576, 3.576], "energy_J_m2": 0.771, "excess_volume_A3_per_A2": 0.24, "repeat's_area_A2": 30.0, "the_boundary's_plane_is": "a glide plane", "disturbed_atoms_per_nm2": 40.0, "net_bonds_missing_per_nm2": 13.3, "shortest_distances_A": {"bicrystal": {"Cu–Cu": 2.35}, "bulk": {"Cu–Cu": 2.53}}}, "structure_at_3.34_guests_per_nm2": {"guest's_place_among_the_atoms_between_counted_from_0": 27, "repeat_in_the_plane_A": [[2.5284, 0.0, 0.0], [0.0, 11.8591, 0.0]], "lower_crystal": {"fills_the_heights_below_A": -0.26, "vectors_A": [[-2.5284, 0.0, 0.0], [0.0, -11.8591, 0.0], [1.2642, 2.1562, 0.3812]], "atoms_A": [["Cu", 0.0, 8.885, 6.029]]}, "atoms_between_A": [["Cu", 0.0, 9.964, -0.071], ["Cu", 1.264, 0.255, 0.314], ["Cu", 0.0, 2.408, 0.695], ["Cu", 1.264, 4.568, 1.071], ["Cu", 0.0, 6.729, 1.449], ["Cu", 1.264, 8.887, 1.833], ["Cu", 0.0, 11.036, 2.23], ["Cu", 1.265, 1.322, 2.613], ["Cu", 0.0, 3.484, 2.975], ["Cu", 1.265, 5.653, 3.35], ["Cu", 0.0, 7.812, 3.732], ["Cu", 1.265, 9.961, 4.137], ["Cu", 0.001, 0.234, 4.543], ["Cu", 1.265, 2.395, 4.882], ["Cu", 0.0, 4.565, 5.237], ["Cu", 1.265, 6.738, 5.629], ["Cu", 0.001, 8.894, 6.032], ["Cu", 1.265, 11.002, 6.494], ["Cu", 0.001, 1.314, 6.804], ["Cu", 1.265, 3.477, 7.136], ["Cu", 0.001, 5.632, 7.496], ["Cu", 1.265, 7.836, 7.898], ["Cu", 0.001, 9.914, 8.47], ["Cu", 1.265, 0.275, 8.726], ["Cu", 0.001, 2.441, 9.058], ["Cu", 1.265, 4.544, 9.42], ["Cu", 0.001, 6.735, 9.694], ["Ru", 1.265, 8.794, 10.598], ["Cu", 0.001, 11.123, 10.647], ["Cu", 1.265, 1.535, 10.976], ["Cu", 0.001, 3.619, 11.494], ["Cu", 1.265, 5.796, 11.519], ["Cu", 1.265, 11.761, 12.663], ["Cu", 0.001, 9.6, 12.77], ["Cu", 1.265, 7.49, 13.167], ["Cu", 0.001, 5.219, 13.545], ["Cu", 1.265, 3.0, 13.674], ["Cu", 0.001, 0.973, 14.43], ["Cu", 1.265, 10.612, 14.783], ["Cu", 0.001, 8.472, 15.101], ["Cu", 1.265, 6.3, 15.429], ["Cu", 0.001, 4.089, 15.74], ["Cu", 1.265, 2.01, 16.257], ["Cu", 0.001, 11.696, 16.669], ["Cu", 1.265, 9.523, 17.026], ["Cu", 0.001, 7.358, 17.357], ["Cu", 1.265, 5.189, 17.681], ["Cu", 0.001, 3.067, 18.132], ["Cu", 1.265, 0.915, 18.545], ["Cu", 0.001, 10.602, 18.923], ["Cu", 1.265, 8.432, 19.281], ["Cu", 0.001, 6.269, 19.623], ["Cu", 1.265, 4.133, 20.027], ["Cu", 0.001, 1.983, 20.436], ["Cu", 1.265, 11.678, 20.817], ["Cu", 0.001, 9.511, 21.189], ["Cu", 1.265, 7.347, 21.551], ["Cu", 0.001, 5.202, 21.935], ["Cu", 1.265, 3.053, 22.331], ["Cu", 0.001, 0.891, 22.715], ["Cu", 1.266, 10.587, 23.093], ["Cu", 0.001, 8.426, 23.468], ["Cu", 1.266, 6.272, 23.85], ["Cu", 0.001, 4.12, 24.236]], "upper_crystal": {"fills_the_heights_above_A": 24.423, "vectors_A": [[2.5284, 0.0, 0.0], [0.0, 11.8591, 0.0], [-1.2642, -2.1562, 0.3812]], "atoms_A": [["Cu", 0.002, 3.039, 18.134]]}}, "run_times": ["r²SCAN relaxation between two leads, in our DFT code (100 atoms): 18 s on one H200.", "r²SCAN relaxation of a bicrystal and its third vector, in our DFT code (248 atoms): 27 s on one H100.", "r²SCAN relaxation of a bicrystal and its third vector, in our DFT code (248 atoms): 211 s on 32 vCPUs (Intel Xeon).", "r²SCAN relaxation between two leads, in our DFT code, in which at least one calculation stopped for want of memory: 668 s on 32 vCPUs (AMD EPYC).", "r²SCAN relaxation between two leads, in our DFT code, 2 runs (100 to 400 atoms): 161 to 2,227 s each on 32 vCPUs (AMD EPYC).", "r²SCAN transmission in our DFT code (568 atoms): 1,188 s on one H100.", "PBEsol transmission in our DFT code (568 atoms): 1,076 s on one H100.", "LAK transmission in our DFT code (568 atoms): 3,670 s on one H100.", "r²SCAN transmission in our DFT code, 2 runs (142 atoms): 569 to 2,177 s each on 32 vCPUs (AMD EPYC, AMD EPYC 9755).", "PBEsol transmission in our DFT code, 2 runs (142 atoms): 1,236 to 1,955 s each on 32 vCPUs (AMD EPYC 9755, Intel Xeon).", "LAK transmission in our DFT code, 2 runs (142 atoms): 1,920 to 2,638 s each on 32 vCPUs (AMD EPYC 9755, Intel Xeon).", "r²SCAN relaxation of a bicrystal and its third vector, in our DFT code, 2 runs (62 atoms): 63 to 95 s each on 16 vCPUs (AMD EPYC 9755, Intel Xeon Platinum 8375C)."]}